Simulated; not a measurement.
{"formula": "NbCoGa", "space_group": "R3m", "property": "relaxed structure and formation energy", "method": {"name": "r²SCAN", "program": "dft", "known_error": "On alloys and other crystals with few anions or none in our tests, it missed measured formation enthalpies by 0.05 eV per atom and volumes by 1.5% on average. Its competing phases and elements may have used any of our builds. Put on one zero, their energies agreed within 0.13 meV per atom in nine of ten, but about one magnetic run in fifty ended in another state."}, "notes": ["A learned potential took the relaxation's first steps, and DFT finished it. No distortion of lower symmetry was looked for, except any that an order of spins or orbitals brings, so the crystal may be unstable against one.", "The hull is built from a list of measured and predicted phases of these elements, in the same method. Most of those were relaxed by a learned potential and then loosely by DFT, which in a few left the potential's cell as it was.", "In our tests the cohesive energies of 22 transition metals missed by 0.4 eV per atom on average, and a compound carries its elements' errors in proportion.", "A label such as Nb1 counts that element's sites, in the structure's order.", "The formation energy is relative to bcc Nb, ferromagnetic fcc Co (lower in r²SCAN than its usual form) and α-Ga.", "r²SCAN puts the magnetic metals Cr, Fe and Co too low in energy beside many of their compounds, so one that has been made can seem unstable, most of all where that element is among its competing phases. In our tests, the formation energies of CoSb, Co₂P, Zr₂Co, HfCo₂, FeGe, FeSi and Cr₃Si lay about 0.1 to 0.2 eV per atom above measured ones, but those of Pt's alloys with Cr or Fe (CrPt₃, FePt, FePt₃ and Fe₃Pt) lay about as far below."], "caution": "Some of these results are doubtful; see the notes after them.", "structure": {"cell": {"a": 4.1, "c": 18.154}, "sites": [["Nb", "3a", 0, 0, 0], ["Nb", "3a", 0, 0, 0.1643], ["Co", "3a", 0, 0, 0.2966], ["Co", "3a", 0, 0, 0.443], ["Ga", "3a", 0, 0, 0.5817], ["Ga", "3a", 0, 0, 0.7487]], "relaxed_in": "r²SCAN", "before_relaxation": {"source": "a calculated one from the Alexandria database", "space_group": "R3m", "cell": {"a": 4.141, "c": 18.278}, "sites": [["Nb", "3a", 0, 0, 0], ["Nb", "3a", 0, 0, 0.1638], ["Co", "3a", 0, 0, 0.2969], ["Co", "3a", 0, 0, 0.4428], ["Ga", "3a", 0, 0, 0.5813], ["Ga", "3a", 0, 0, 0.7487]]}}, "values": {"formation_energy_eV_per_atom": -0.262, "energy_above_hull_meV_per_atom": 111, "cohesive_energy_eV_per_atom": 4.93, "band_gap_eV": 0.0, "states_at_fermi_level_per_eV_per_atom": 0.25, "unenhanced_sommerfeld_coefficient_mJ_per_K2_per_mol_of_atoms": 0.59, "density_g_per_cm3": 8.35, "volume_Å3_per_atom": 14.68, "magnetic_order": "none", "dimensions_of_bonding": 3, "is_polar": true, "nearest_neighbours_Å": {"Nb–Co": 2.4, "Co–Ga": 2.42}, "neighbours": {"Nb1": "6 Co (3 at 2.46 and 3 at 3.09 Å), 6 Ga (3 at 2.80 and 3 at 2.83 Å) and 1 Nb at 2.98 Å", "Nb2": "4 Co (1 at 2.40 and 3 at 2.57 Å), 6 Ga (3 at 2.80 and 3 at 2.82 Å) and 1 Nb at 2.98 Å", "Co1": "4 Nb (1 at 2.40 and 3 at 2.46 Å), 3 Ga at 2.52 Å and 1 Co at 2.66 Å", "Co2": "4 Ga (3 at 2.42 and 1 at 2.52 Å), 6 Nb (3 at 2.57 and 3 at 3.09 Å) and 1 Co at 2.66 Å", "Ga1": "4 Co at 2.52 Å, 6 Nb (3 at 2.82 and 3 at 2.83 Å) and 1 Ga at 3.03 Å", "Ga2": "3 Co at 2.42 Å, 6 Nb at 2.80 Å and 1 Ga at 3.03 Å"}, "lowest_mixture_of_other_formulas": [{"formula": "Co2NbGa", "space_group": "Fm-3m", "share_of_atoms": 0.593, "formation_energy_eV_per_atom": -0.344, "structure_is_from": "the Materials Project"}, {"formula": "Nb2CoGa3", "space_group": "P6_3/mmc", "share_of_atoms": 0.222, "formation_energy_eV_per_atom": -0.386, "structure_is_from": "Alexandria"}, {"formula": "Nb3Ga2", "space_group": "P4/mbm", "share_of_atoms": 0.185, "formation_energy_eV_per_atom": -0.449, "structure_is_from": "the Materials Project"}], "energy_above_that_mixture_meV_per_atom": 111}, "notes_on_the_results": {"notes": ["The states at the Fermi level are averaged over about 0.1 eV. Its bands overlap so little that this average may be what gives it most of them, so they and the Sommerfeld coefficient are only rough.", "Another structure of this formula, one from Alexandria in space group P-62m, lies 55 meV per atom below the crystal. That structure has a formation energy of −0.317 eV per atom and 14.1 Å³ per atom, and is listed with 9 atoms in its primitive cell. On its own mesh of k-points, that structure's gap is zero in r²SCAN.", "No lower state came from starting with parallel or opposed spins.", "It has no gap, as the valence and conduction bands overlap, by at least 0.19 eV."]}, "run_times": {"relaxation_and_ground_state": ["The learned potential PET-OMat, first guess at the structure, which DFT may not use (6 atoms): 8 s on 4 vCPUs (Intel Xeon).", "r²SCAN single point, 8 runs (6 atoms): from 10 s (500 k-points, light settings) to 56 s (1,323 k-points) on 4 vCPUs (Intel Xeon), summing to 3.2 min.", "r²SCAN single point, 4 runs (12 atoms, spin-polarised, light settings): from 20 s (392 k-points) to 61 s (250 k-points) on 16 vCPUs (Intel Xeon), summing to 2.6 min.", "r²SCAN relaxation (6 atoms, 500 k-points, 6 steps): 20 s on 4 vCPUs (Intel Xeon).", "r²SCAN single point with band energies, 2 runs (6 atoms, 500 k-points): 21 s (bands at 27 k-points) and 33 s (bands at 264 k-points) on 4 vCPUs (Intel Xeon).", "r²SCAN single point with band energies (6 atoms, 500 k-points, bands at 969 k-points): 18 s on 16 vCPUs (Intel Xeon).", "Together these used 65 vCPU-minutes."]}}